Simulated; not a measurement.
{"formula": "Ba3Y(BO3)3", "space_group": "R-3", "property": "phonon spectrum", "method": {"name": "harmonic phonons by finite displacements in r²SCAN", "program": "The DFT code for the forces and phonopy 4.13 for the interpolation, with our own scripts for the force constants and sums", "known_error": "In our tests of r²SCAN on insulators without moments, the highest optical frequency at Γ, without any longitudinal shift, was typically 1.3% from the measured one (91 crystals) and the entropy at 298 K 1.2% (62), with nine in ten within about 6 and 4%, but one soft polar mode was 30% too low."}, "notes": ["The force constants are from frozen waves at 4 distinct wavevectors, on a superlattice that is at least 16 Å across.", "The LO–TO splitting is from Born charges and ε∞ found by perturbation theory with r²SCAN.", "The optical frequencies at Γ are without the shift of the longitudinal modes.", "The sums over the modes are given whether or not the crystal survives to each temperature, and leave out anharmonicity and thermal expansion.", "An instability between the calculated wavevectors could be missed, as could a weak one to a uniform strain.", "The Debye temperature is that of a Debye spectrum with the same mean frequency, and can lie far from the usual one, which rests on the sound waves.", "The dispersion's lines are in the reciprocal axes of the conventional cell, and run from Γ up to the wave that doubles the primitive cell. A point with * is interpolated, which is least sure for the lowest branches, and can make a real mode imaginary. At ζ = 0 the longitudinal modes have their shift for that direction. Only the lowest and the highest modes are listed, and … stands for the rest.", "Wavevectors q are in the reciprocal axes of the conventional cell. After ≡ comes the shortest equivalent one.", "The remaining notes are on the crystal's structure and ground state.", "The gap in r²SCAN is typically 20 to 30% too narrow, by our tests."], "caution": "The crystal's structure or ground state is in some doubt; see the notes after the results.", "structure": {"cell": {"a": 12.906, "c": 9.58}, "sites": [["Ba", "18f", 0.04, 0.4687, 0.3088], ["Y", "3a", 0, 0, 0], ["Y", "3b", 0, 0, 0.5], ["B", "18f", 0.0573, 0.1936, 0.2357], ["O", "18f", 0.0081, 0.2595, 0.1882], ["O", "18f", 0.0396, 0.8825, 0.1455], ["O", "18f", 0.0524, 0.1662, 0.3766]], "relaxed_in": "r²SCAN", "starting_structure": "a calculated one from the Materials Cloud three-dimensional crystals database, as copied in the data set Massive Atomic Diversity"}, "values": {"has_imaginary_modes": false, "highest_frequency_cm-1": 1326, "optical_frequencies_at_gamma_cm-1": [73, 79, 79, 81, 81, 83, 88, 95, 95, 104, 104, 109, 117, 121, 129, 129, 136, 138, 138, 141, 151, 151, 169, 169, 169, 169, 178, 179, 183, 183, 186, 186, 186, 196, 196, 197, 197, 199, 214, 231, 233, 242, 242, 248, 248, 282, 282, 290, 290, 300, 301, 301, 313, 313, 326, 332, 397, 567, 567, 568, 568, 568, 573, 583, 594, 594, 595, 595, 597, 755, 755, 759, 766, 766, 771, 917, 918, 918, 921, 921, 927, 1181, 1186, 1186, 1199, 1199, 1261, 1261, 1264, 1267, 1267, 1273, 1284], "highest_longitudinal_frequency_at_gamma_cm-1": 1316, "frequencies_at_zone_boundary_cm-1": {"q = (1/2, 0, 1/2)": [49, 58, 61, 64, 74, 76, 80, 89, 91, 91, 92, 96, 100, 104, 108, 110, 116, 118, 126, 130, 138, 140, 144, 150, 154, 157, 163, 167, 177, 177, 178, 183, 183, 188, 191, 193, 193, 198, 203, 204, 206, 210, 218, 219, 243, 251, 262, 267, 283, 285, 297, 299, 300, 310, 311, 312, 323, 324, 361, 396, 563, 565, 568, 569, 573, 575, 583, 589, 594, 596, 596, 602, 755, 758, 762, 767, 769, 770, 917, 919, 919, 921, 921, 926, 1189, 1192, 1193, 1195, 1228, 1236, 1250, 1263, 1269, 1284, 1292, 1320], "q = (0, 0, 3/2) ≡ (0, 1, 1/2)": [53, 53, 64, 70, 72, 72, 79, 82, 82, 86, 86, 105, 105, 106, 108, 108, 110, 117, 133, 133, 135, 144, 145, 145, 157, 157, 161, 176, 176, 178, 179, 182, 182, 187, 187, 196, 199, 199, 199, 199, 206, 211, 224, 233, 233, 247, 247, 284, 288, 288, 298, 298, 302, 310, 311, 311, 324, 324, 345, 399, 565, 565, 570, 570, 577, 577, 588, 588, 592, 592, 593, 602, 756, 756, 761, 770, 770, 771, 918, 918, 918, 923, 923, 923, 1191, 1191, 1192, 1192, 1215, 1216, 1257, 1257, 1276, 1295, 1295, 1307], "q = (0, 1/2, 1) ≡ (1/2, 1/2, 0)": [56, 59, 66, 69, 73, 77, 79, 81, 86, 89, 89, 93, 105, 106, 107, 112, 113, 114, 126, 128, 140, 144, 147, 149, 154, 157, 164, 167, 169, 175, 179, 180, 184, 186, 190, 194, 196, 201, 201, 211, 214, 215, 221, 233, 237, 242, 254, 260, 288, 290, 292, 292, 295, 307, 309, 318, 318, 348, 356, 395, 563, 564, 568, 570, 573, 578, 587, 589, 590, 593, 597, 602, 755, 756, 764, 767, 770, 773, 917, 920, 920, 921, 921, 926, 1181, 1186, 1188, 1195, 1200, 1249, 1256, 1259, 1268, 1287, 1294, 1317]}, "dispersion_cm-1": {"(ζ, 0, 0)": {"ζ = 0": [0, 0, 0, 73, 79, 80, 81, 81, 83, 88, 95, 97, 104, 104, 109, 117, 121, 129, 129, 136, "…", 1264, 1267, 1273, 1284, 1316], "ζ = 3/4*": [52, 62, 68, 72, 76, 77, 81, 82, 84, 85, 88, 97, 100, 106, 108, "…", 1257, 1272, 1284, 1294, 1318], "ζ = 3/2": [56, 59, 66, 69, 73, 77, 79, 81, 86, 89, 89, 93, 105, 106, 107, 112, "…", 1259, 1268, 1287, 1294, 1317]}, "(ζ, ζ, 0)": {"ζ = 0": [0, 0, 0, 73, 79, 80, 81, 81, 83, 88, 95, 97, 104, 104, 109, 117, 121, 129, 129, 136, "…", 1264, 1267, 1273, 1284, 1316], "ζ = 1/3*": [42, 48, 67, 70, 77, 78, 80, 83, 83, 88, 90, 94, 101, 105, 108, "…", 1260, 1268, 1282, 1297, 1315], "ζ = 1/2": [56, 59, 66, 69, 73, 77, 79, 81, 86, 89, 89, 93, 105, 106, 107, 112, "…", 1259, 1268, 1287, 1294, 1317]}, "(0, 0, ζ)": {"ζ = 0": [0, 0, 0, 73, 79, 79, 81, 81, 84, 88, 95, 95, 104, 104, 113, 121, 124, 129, 129, 136, 138, 138, 142, "…", 1261, 1261, 1264, 1267, 1267, 1284, 1315], "ζ = 3/4*": [64, 64, 65, 70, 70, 80, 80, 82, 82, 88, 88, 100, 105, 105, 107, 111, 113, 113, 129, 135, 135, 139, "…", 1252, 1252, 1261, 1272, 1285, 1285, 1326], "ζ = 3/2": [53, 53, 64, 70, 72, 72, 79, 82, 82, 85, 85, 105, 105, 106, 108, 108, 110, 117, 133, 133, 135, 144, "…", 1216, 1257, 1257, 1276, 1295, 1295, 1307]}}, "density_of_states": {"bin_width_cm-1": 100, "percent_of_modes": [13, 27, 15, 8, 0, 12, 1, 6, 0, 6, 0, 4, 7, 1]}, "mean_frequency_cm-1": 448, "mean_frequency_by_element_cm-1": {"Ba": 103, "Y": 189, "B": 888, "O": 444}, "debye_temperature_of_the_mean_frequency_K": 859, "widest_gap_cm-1": 253, "branch_groups": [{"branches": 59, "range_cm-1": [0, 380], "kinetic_energy_percent": {"O": 54, "Ba": 30, "Y": 10}}, {"branches": 1, "range_cm-1": [394, 399], "kinetic_energy_percent": {"O": 90}}, {"branches": 12, "range_cm-1": [562, 606], "kinetic_energy_percent": {"O": 91}}, {"branches": 6, "range_cm-1": [755, 773], "kinetic_energy_percent": {"B": 79, "O": 21}}, {"branches": 6, "range_cm-1": [917, 927], "kinetic_energy_percent": {"O": 99}}, {"branches": 11, "range_cm-1": [1180, 1297], "kinetic_energy_percent": {"B": 74, "O": 26}}, {"branches": 1, "range_cm-1": [1307, 1326], "kinetic_energy_percent": {"B": 71, "O": 29}}], "zero_point_energy_meV_per_atom": 83.2, "vibrational_free_energy_meV_per_atom": {"50 K": 83, "100 K": 81, "200 K": 70, "298 K": 51, "600 K": -38, "1000 K": -209}, "vibrational_entropy_J_per_K_mol_atoms": {"50 K": 2.0, "100 K": 6.6, "200 K": 14.8, "298 K": 21.1, "600 K": 34.9, "1000 K": 46.5}, "isochoric_heat_capacity_J_per_K_mol_atoms": {"50 K": 4.1, "100 K": 9.3, "200 K": 14.4, "298 K": 17.3, "600 K": 21.8, "1000 K": 23.6}, "isochoric_specific_heat_at_298_K_J_per_g_K": 0.41, "mean_on_site_force_constant_N_per_m": {"Ba": 105, "Y": 240, "B": 601, "O": 281}, "rms_displacement_along_one_axis_at_298_K_Å": {"Ba": 0.089, "Y": 0.075, "B": 0.083, "O": 0.102}, "rms_displacement_along_one_axis_at_0_K_Å": {"Ba": 0.037, "Y": 0.036, "B": 0.054, "O": 0.062}, "rms_displacement_by_axis_at_298_K_Å": {"Ba": {"c": 0.087, "perpendicular to c": 0.09}, "Y": {"c": 0.072, "perpendicular to c": 0.076}, "B": {"c": 0.08, "perpendicular to c": 0.084}, "O": {"c": 0.095, "perpendicular to c": 0.105}}}, "ground_state": {"method": "r²SCAN", "program": "dft", "energy_above_hull_meV_per_atom": 6, "magnetic_order": "none"}, "notes_on_the_results": {"notes": ["The zone's boundary is listed only where a wave doubles the cell. The softest mode there has 75% of its kinetic energy on Ba and 14% on O. Ba moves furthest.", "The remaining notes are on the crystal's structure and ground state.", "The crystal lies 6 meV per atom above another structure of this formula, one from the Materials Project in space group P6_3cm."]}, "run_times": {"this_property": ["r²SCAN single point (32 atoms, 32 k-points): 20 s on 4 vCPUs (AMD EPYC).", "r²SCAN single point, 149 runs: from 13 s (32 atoms, 32 k-points) to 66 s (64 atoms, 16 k-points) on 16 vCPUs, summing to 61 min.", "r²SCAN DFPT permittivity and Born charges with their ground state (32 atoms, 3×3×3 k-mesh, further k-points of its own for the field's response): 22 s on 16 vCPUs (AMD EPYC).", "phonopy, phonon spectrum and thermal properties from given force constants (32 atoms): 10 s on 4 vCPUs (AMD EPYC).", "phonopy, phonon density of states from given force constants (32 atoms): 5 s on 4 vCPUs (AMD EPYC).", "phonopy, phonon dispersion from given force constants (32 atoms): 2 s on 4 vCPUs (AMD EPYC).", "Together these used 16 vCPU-hours."]}}